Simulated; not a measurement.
{"formula": "Ag3GeF7", "space_group": "Cm", "property": "orbital make-up of the electronic states", "method": {"name": "r²SCAN, with Löwdin's projections of the states", "program": "our DFT code", "known_error": "In our tests on 61 crystals, our DFT code and VASP agreed within 0.05 eV on a centre and 1 point on a share nine times in ten, but another choice of orbitals often changes a share by 10 to 60% of itself, and typically moves a centre by 0.1 eV, or by 0.3 for an early metal's d and 0.7 for a metal's p."}, "notes": ["Our DFT code projects the states on free atoms' orbitals, made orthogonal by Löwdin's method, and our own script averages over energy, so counts and shares are approximate.", "A shell's centre is the mean energy of the middle 80% of its filled states, over all its element's atoms, and its marks are the means around their 10% and 90% points. Its count includes its share of the bonds, so a formally empty shell has one too.", "What a shell has below the lowest energy that is counted, as in the 2s bands of N, O and F, is left out, so its count can be short.", "Energies are from the valence-band top, and states are counted down to −12 eV, or −17 for Ge 4s. A shell may have gaps between its marks, so its centre is a mean and needn't be a level. Weight in a distant band can pull a mark far out, and the centre too.", "The shares of the highest filled and the lowest empty state are means over any states that are degenerate with them. Those within 0.3 eV can differ, since a flatter band nearby can outweigh that state.", "The remaining notes are on the crystal's structure and ground state.", "r²SCAN puts Cu's and Ag's filled d levels too high, so such a compound's gap is typically 1 to 2 eV too narrow, and can close."], "caution": "Some of these results are doubtful; see the notes after them.", "values": {"filled_shells": {"Ag 4d": {"electrons_per_atom": 9.9, "centre_eV": -1.41, "lower_mark_eV": -3.2, "upper_mark_eV": -0.5}, "Ge 4s": {"electrons_per_atom": 0.5, "centre_eV": -9.33, "lower_mark_eV": -9.4, "upper_mark_eV": -9.1}, "Ge 4p": {"electrons_per_atom": 0.7, "centre_eV": -6.61, "lower_mark_eV": -6.8, "upper_mark_eV": -4.8}, "F 2p": {"electrons_per_atom": 5.6, "centre_eV": -4.5, "lower_mark_eV": -6.7, "upper_mark_eV": -2.5}}, "shares_within_0.3_eV_of_the_valence_band_top_percent": {"Ag 4d": 72, "F 2p": 25, "the rest": 3}, "shares_within_0.3_eV_of_the_conduction_band_bottom_percent": {"Ag 4d": 9, "F 2p": 5, "Ge 4s": 4, "the rest": 81}, "shares_of_the_highest_filled_state_percent": {"Ag 4d": 72, "F 2p": 26, "the rest": 2}, "shares_of_the_lowest_empty_state_percent": {"Ag 4d": 11, "Ge 4s": 4, "F 2p": 3, "the rest": 82}}, "structure": {"cell": {"a": 7.933, "b": 7.545, "c": 5.74, "beta": 116.8}, "sites": [["Ag", "2a", 0, 0, 0], ["Ag", "4b", 0.0199, 0.2334, 0.4023], ["Ge", "2a", 0.5078, 0, 0.9138], ["F", "2a", -0.0115, 0, 0.6073], ["F", "2a", 0.3855, 0, 0.1173], ["F", "2a", 0.6434, 0, 0.7306], ["F", "4b", 0.1632, 0.3291, 0.1262], ["F", "4b", 0.359, 0.1709, 0.7092]], "relaxed_in": "r²SCAN", "starting_structure": "a calculated one from the Alexandria database"}, "ground_state": {"method": "r²SCAN", "program": "our DFT code", "energy_above_hull_meV_per_atom": 26, "magnetic_order": "none"}, "notes_on_the_results": {"notes": ["The rest of the states lies in shells that aren't named, such as most elements' outer s, or in no orbital, as between the atoms. At the conduction-band bottom it is so large that the named shells are a poor description. Most metals' empty p shells aren't projected on, so their neighbours' counts and shares take in part of that weight.", "The remaining notes are on the crystal's structure and ground state.", "The crystal's relaxation moved far from the starting structure."]}, "run_times": {"this_property": ["Our DFT code, r²SCAN single point with density of states (11 atoms, 5×5×5 k-mesh, 11×11×11 k-mesh for the density of states): 29 s on 16 vCPUs (AMD EPYC)."]}}